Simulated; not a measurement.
{"what": "Modifying a surface, as before an etch: added Br, on bare Pt(111)", "coverage": "12 Br atoms in the cell, which is 15.0 per nm², or 1 for each (1×1) cell of the unreconstructed face", "series": "The coverage changes, through 1, 3, 4, 6, 9 and 12 in the cell.", "method": "Plane-wave PAW DFT in our DFT code, with a smooth cutoff centred on 570 eV, a shifted 4×4 mesh, a dipole correction, and Gaussian smearing of 0.2 eV, extrapolated to zero. Slabs and gases were relaxed in r²SCAN+rVV10. RPBE and rev-vdW-DF2 are single points on the r²SCAN+rVV10 structures and lattice, and of those only rev-vdW-DF2 has dispersion. The cell keeps the untreated lattice, so a modified layer can be strained. Energies have no zero-point, thermal or spin–orbit terms, and none is a barrier. Each slab's energy had a search for lower electronic states, spin-polarised ones included. Each gas is the lowest of a few shapes, in each functional's own lowest spin, which needn't be the measured ground state.", "starting_surface": "Pt₆₀, over 80.1 Å². The slab was cut from the bulk crystal, with 5 atomic layers. The lowest 2 are held at the bulk's places.", "search": "Basin hopping with short anneals, on the learned potentials PET-MAD-XS and PET-MAD-S (1.6), which have no spin, tried 19,675 structures, with the added atoms on the surface, in its bonds and beneath it. From the lowest, 200 more were tried on another learned potential. The lowest structures on like materials, at a lower coverage (repeated at other sites) and with other added elements were also tried here, first on a learned potential. The surface's own atoms could move, but none was added or lost. A structure didn't count if a molecule had come off, if two like added atoms had bonded, if one lay among the held atoms, or if it stood over 6 Å above the starting top. DFT calculated 17 of them and relaxed 3, with PET-MAD-S choosing the optimiser's steps. The lowest in this cell needn't be the real surface's form, nor one that it can reach.", "known_errors": "This kind's check against measurements passed for structures, and missed for energies and levels. In r²SCAN+rVV10, 25 bond lengths of adatoms on metals, Si and Ge were off by a mean 1.3% (0.03 Å), and the commonest site was right in all 30 layers, though for I on Ni(100) the lowest structure was a rebuilt one, and not the measured overlayer. It overbound H, O, Cl and I on metals by a mean 12% of the bond to the free atom (0.41 eV in 14 cases, against a mark of 8%), and by 28% in the four with a halogen. On those 14, rev-vdW-DF2 erred by 12% and RPBE by 5%. They take the lowest calculated coverage, which can be below the measured one. In r²SCAN+rVV10, eight changes of a work function, ionisation energy or electron affinity were off by a mean 38% (0.51 eV, against a mark of 25%), and 11 of 12 measured signs were right. The largest error was 87% (2.6 eV), for O on diamond, where the search found a rebuilt layer that the real surface needn't have. Against nine measured enthalpies of reactions among main-group gases, the bare electronic energies were off by a mean 2% (0.16 eV) in r²SCAN+rVV10, 8% in RPBE, 5% in rev-vdW-DF2 and 2% in HSE06. Against four of tungsten's fluorides, which also lack spin–orbit coupling, r²SCAN+rVV10 overbound by a mean 7% (0.9 eV). Removal energies haven't been checked against measurements, and aren't etch rates. They can jump by several eV between coverages, with how well the hole heals. Of about 1,600 whose remaining atoms another calculation also reached, a fifth were over 10% lower with the rest in its lowest known form. RPBE's removal energies can be far below the others'. In one test each on Si, TiN and HfO₂, relaxing the slabs in RPBE at its own volume raised them by 1, 5 and 19% (up to 0.65 eV), which closed under a fifth of that difference. A second search, twice as hard and from another seed, ended over 0.05 eV a cell above or below the first in 3 of 78 plain overlayers, and in 33 of 76 rebuilt layers. Those 33 differed by a median 3% of the mean reaction energy (0.04 eV), and four by over 10%. On the same structures and one k-point, VASP differed from our DFT code by a mean 0.7% in both 173 reaction energies (0.01 eV) and 100 removal energies (0.03 eV). Lower structures can still have been missed. A rebuilt layer's shift of levels depends on the structure that its search ended in, which all the methods share. In 76 such layers a second search moved it by a mean 22% (0.24 eV) in r²SCAN+rVV10, and by up to 2 eV, with a change of sign. It moved 78 plain overlayers' shifts by a mean 4%, and seven of those by 0.05 to 0.5 eV.", "doubts": ["Some of these results are doubtful; see the notes after them."], "lowest_structure_in_r²SCAN+rVV10": "Back bonds broken in the cell: 18. Added atoms that lie beneath a neighbour: 5. Atoms other than H, N, O, S and halogens that lie over 1.2 Å from the starting places that they best match: 2 Pt (up to 5.6 Å; 2 lifted by over 1.5 Å, and at most 3.9).", "reaction_energies_eV (negative is downhill)": [{"reaction": "1/2 Br₂(g) → Br(surface)", "mean_from_the_starting_surface": {"r²SCAN+rVV10": -1.07, "RPBE": -0.45, "rev-vdW-DF2": -0.91}, "methods_on_its_sign": "they agree", "mean_from_9_to_12_in_the_cell": {"r²SCAN+rVV10": -0.67, "RPBE": -0.18, "rev-vdW-DF2": -0.57}}, {"reaction": "Br(g) → Br(surface)", "mean_from_the_starting_surface": {"r²SCAN+rVV10": -2.24, "RPBE": -1.56, "rev-vdW-DF2": -2.15}, "methods_on_its_sign": "they agree"}, {"reaction": "HBr(g) → Br(surface) + 1/2 H₂(g)", "mean_from_the_starting_surface": {"r²SCAN+rVV10": -0.55, "RPBE": 0.03, "rev-vdW-DF2": -0.47}, "methods_on_its_sign": "too near zero to tell"}], "taking_off_an_atom": {"about": "The energy to take one atom of the surface into the gas, alone or with ligands from within 5 Å. PET-MAD-S ranked up to 12 unlike atoms that have enough within that reach, mostly with only their own and the nearest others, and DFT relaxed what the easiest of those left behind. That had no further search, so each value is an upper bound on its reaction's energy in this cell. A lone atom was taken from a modified site. Bonds and moves are net changes, since a like atom can drop into the hole. Only these products were tried.", "from_this_surface": [{"leaves_as": "PtBr₂(g)", "its_unpaired_electrons_in_r²SCAN+rVV10": 2, "energy_eV": {"r²SCAN+rVV10": 2.54, "RPBE": 0.78, "rev-vdW-DF2": 2.4}, "methods_on_the_sign": "they agree", "bonds_cut": {"Pt–Br": 4}, "net_bonds_gained_by_the_rest": {"Pt–Br": 1}, "its_ligands": "It had 2 of its 2 ligands already.", "atoms_tried": 8, "largest_move_of_the_rest_Å": 0.57}, {"leaves_as": "PtBr₄(g)", "its_unpaired_electrons_in_r²SCAN+rVV10": 2, "energy_eV": {"r²SCAN+rVV10": 3.2, "RPBE": 0.47, "rev-vdW-DF2": 2.81}, "methods_on_the_sign": "they agree", "bonds_cut": {"Pt–Br": 4}, "net_bonds_gained_by_the_rest": {"Pt–Br": 1}, "its_ligands": "It had 4 of its 4 ligands already.", "atoms_tried": 8, "largest_move_of_the_rest_Å": 0.66}], "from_the_starting_surface": [{"leaves_as": "Pt(g)", "its_unpaired_electrons_in_r²SCAN+rVV10": 2, "energy_eV": {"r²SCAN+rVV10": 7.4, "RPBE": 5.82, "rev-vdW-DF2": 7.03}, "methods_on_the_sign": "they agree", "bonds_cut": {"Pt–Pt": 9}, "atoms_tried": 1, "largest_move_of_the_rest_Å": 0.11, "doubts": ["Some of these results are doubtful; see the notes after them."], "notes_on_the_results": {"doubts": ["It's magnetic in r²SCAN+rVV10 (11.0 μB over all atoms) but hardly or not at all in RPBE, so that may be r²SCAN's known excess of magnetism."]}}]}, "the_modified_layer": {"about": "All in r²SCAN+rVV10, as means over each group. For the surface's own atoms, two numbers are the values before and after the modification. Bonds are judged by distance. A back bond joins two of the starting surface's atoms, other than H and terminal groups, and counts as broken once it's 25% longer or another atom has gone into it. ICOHP (more negative for a stronger covalent bond, and not a bond energy) and the bond order ICOBI come from our DFT code's own, still provisional projection, and compare only between bonds of the same elements. Bader's charges are left out where their basins are in doubt. Löwdin's depend on the projection, and show only trends.", "added_atoms": [{"atoms": "4 Br, bonded to 1 Pt", "height_over_those_Å": 1.36, "Bader_charge_e": -0.23, "Löwdin_charge_e": -0.25, "Br–Pt": {"length_Å": 2.443, "ICOHP_eV": -2.75, "ICOBI": 0.54}}, {"atoms": "3 Br, bonded to 2 Pt", "height_over_those_Å": 1.84, "Bader_charge_e": -0.14, "Löwdin_charge_e": -0.11, "Br–Pt": {"length_Å": 2.497, "ICOHP_eV": -2.2, "ICOBI": 0.37}}, {"atoms": "3 Br, bonded to 2 Pt, with at least one of those over 0.6 Å above it", "height_over_those_Å": 0.48, "Bader_charge_e": -0.14, "Löwdin_charge_e": -0.11, "Br–Pt": {"length_Å": 2.483, "range_Å": [2.45, 2.52], "ICOHP_eV": -2.29, "ICOBI": 0.37}}, {"atoms": "2 Br, bonded to 3 Pt, with at least one of those over 0.6 Å above it", "height_over_those_Å": 0.37, "Bader_charge_e": -0.09, "Löwdin_charge_e": -0.02, "Br–Pt": {"length_Å": 2.543, "range_Å": [2.46, 2.65], "ICOHP_eV": -1.87, "ICOBI": 0.29}}], "lowest_and_highest_added_atom_over_the_starting_top_Å": [1.92, 5.33], "mean_distance_to_the_nearest_like_added_atom_Å": {"Br": 3.41}, "the_surface's_atoms": [{"atoms": "10 Pt, bonded to 1 Br of the added atoms", "rise_Å": -0.04, "Bader_charge_e": [-0.05, 0.06], "change_of_Löwdin_charge_e": 0.11, "size_of_the_Hirshfeld_moment_μB": [0.18, 0], "back_bonds_an_atom": {"before": 9.0, "kept": 7.8, "broken": 1.2}, "kept_back_bonds": {"to": "Pt", "length_Å": [2.783, 2.767], "ICOHP_eV": [-1.07, -1.1], "ICOBI": [0.181, 0.178]}}, {"atoms": "2 lifted Pt, bonded to 6 Br of the added atoms", "rise_Å": 3.76, "Bader_charge_e": [-0.06, 0.59], "change_of_Löwdin_charge_e": 0.67, "size_of_the_Hirshfeld_moment_μB": [0.18, 0], "back_bonds_an_atom": {"before": 9.0, "kept": 0.0, "broken": 9.0}}], "broken_back_bonds_in_the_cell": 18, "the_cell's_net_and_summed_absolute_moments_μB": {"before": [14.55, 14.5]}}, "levels_eV": {"work_function_before_and_after": {"r²SCAN+rVV10": [5.79, 6.33], "RPBE": [5.5, 6.04], "rev-vdW-DF2": [5.93, 6.29]}, "its_change": {"r²SCAN+rVV10": 0.53, "RPBE": 0.54, "rev-vdW-DF2": 0.36}}, "other_structures": {"others_that_r²SCAN+rVV10_relaxed_to_within_0.01_to_0.2_eV_a_cell": 1}, "structure": {"about": "Relaxed in r²SCAN+rVV10, in Cartesian Å, and without its 36 deepest atoms.", "cell": [[9.615, 0.0, 0.0], [-4.807, 8.327, 0.0], [0.0, 0.0, 29.0]], "added": ["Br 0.40 1.75 16.38", "Br 3.55 3.22 16.30", "Br -1.48 8.03 16.28", "Br 1.16 5.66 16.02", "Br 6.75 0.67 16.00", "Br -3.78 8.28 13.53", "Br 4.44 1.41 13.53", "Br 1.50 3.42 13.47", "Br -0.99 6.03 13.33", "Br 2.25 7.13 13.01", "Br 4.98 5.11 12.99", "Br 7.78 2.51 12.97"], "others": ["Pt 2.34 1.60 14.91", "Pt 0.42 7.57 14.71", "Pt 1.51 0.02 11.11", "Pt 3.98 1.34 11.11", "Pt 1.57 2.81 11.10", "Pt -0.88 6.89 11.02", "Pt 1.57 5.55 10.99", "Pt -0.79 1.47 10.98", "Pt 6.39 5.53 10.97", "Pt 3.96 4.12 10.96", "Pt 6.39 0.03 10.92", "Pt 6.42 2.80 10.92", "Pt 0.78 4.20 8.84", "Pt -1.63 8.30 8.84", "Pt 0.81 1.41 8.84", "Pt 5.57 6.96 8.82", "Pt -1.64 5.50 8.82", "Pt 3.19 2.79 8.81", "Pt 3.25 8.32 8.80", "Pt 3.21 5.61 8.79", "Pt 5.61 1.36 8.75", "Pt -1.57 2.81 8.74", "Pt 0.77 6.93 8.73", "Pt 5.59 4.15 8.71"]}, "notes_on_the_results": {"doubts": ["Of the starting surface: It's magnetic in r²SCAN+rVV10 (14.5 μB over all atoms) but hardly or not at all in RPBE, so that may be r²SCAN's known excess of magnetism."]}, "run_times": ["r²SCAN+rVV10 relaxation of the starting surface in our DFT code, with other functionals' single points (60 atoms): 2,117 s on 16 vCPUs (AMD EPYC).", "r²SCAN+rVV10 relaxations of a gas in our DFT code, with other functionals' single points, 7 runs (1 to 5 atoms): 29 to 3,053 s each on 8 vCPUs (AMD EPYC).", "relaxations with the treatment undone, on the learned potential PET-MAD-S (1.6): 13 s on 32 vCPUs (AMD EPYC).", "r²SCAN+rVV10 relaxations of the surfaces that products leave behind, in our DFT code, with other functionals' single points, 2 runs (59 to 69 atoms): 1,170 to 3,142 s each on 32 vCPUs (AMD EPYC).", "basin hopping on the learned potentials PET-MAD-XS and PET-MAD-S (1.6), 2 runs (72 atoms): 1,603 to 1,636 s each on 16 vCPUs (AMD EPYC, Intel Xeon).", "random changes to structures, with no calculation: 6 s on 4 vCPUs (AMD EPYC).", "relaxations with a learned potential, and not DFT, 4 runs (72 atoms): 1 to 21 s each on one shared H100.", "r²SCAN+rVV10 relaxations of a coverage's candidates in our DFT code, with other functionals' single points (72 atoms): 6,072 s on 32 vCPUs (AMD EPYC)."]}